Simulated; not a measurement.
{"formula": "Rh(SH)S", "space_group": "R3m", "property": "orbital make-up of the electronic states", "method": {"name": "r²SCAN+rVV10, with Löwdin's projections of the states", "program": "our DFT code", "known_error": "In our tests on 61 crystals, our DFT code and VASP agreed within 0.05 eV on a centre and 1 point on a share nine times in ten, but another choice of orbitals often changes a share by 10 to 60% of itself, and typically moves a centre by 0.1 eV, or by 0.3 for an early metal's d and 0.7 for a metal's p."}, "notes": ["Our DFT code projects the states on free atoms' orbitals, made orthogonal by Löwdin's method, and our own script averages over energy, so counts and shares are approximate.", "A shell's centre is the mean energy of the middle 80% of its filled states, over all its element's atoms, and its marks are the means around their 10% and 90% points. Its count includes its share of the bonds, so a formally empty shell has one too.", "Energies are from the valence-band top, and states are counted down to −12 eV, or −17 for S 3p. A shell may have gaps between its marks, so its centre is a mean and needn't be a level. Weight in a distant band can pull a mark far out, and the centre too.", "The shares of the highest filled and the lowest empty state are means over any states that are degenerate with them. Those within 0.3 eV can differ, since a flatter band nearby can outweigh that state.", "The rest of the states lies in shells that aren't named, such as most elements' outer s, or in no orbital, as between the atoms. Most metals' empty p shells aren't projected on, so their neighbours' counts and shares take in part of that weight.", "The remaining notes are on the crystal's structure and ground state.", "The gap in r²SCAN+rVV10 is typically 20 to 30% too narrow, by our tests."], "values": {"filled_shells": {"Rh 4d": {"electrons_per_atom": 7.8, "centre_eV": -2.65, "lower_mark_eV": -5.5, "upper_mark_eV": -0.7}, "H 1s": {"electrons_per_atom": 0.6, "centre_eV": -6.19, "lower_mark_eV": -7.4, "upper_mark_eV": -2.3}, "S 3p": {"electrons_per_atom": 4.4, "centre_eV": -3.73, "lower_mark_eV": -6.8, "upper_mark_eV": -0.7}}, "shares_within_0.3_eV_of_the_valence_band_top_percent": {"S 3p": 55, "Rh 4d": 43, "the rest": 2}, "shares_within_0.3_eV_of_the_conduction_band_bottom_percent": {"Rh 4d": 49, "S 3p": 31, "H 1s": 3, "the rest": 17}, "shares_of_the_highest_filled_state_percent": {"S 3p": 51, "Rh 4d": 46, "the rest": 3}, "shares_of_the_lowest_empty_state_percent": {"Rh 4d": 51, "S 3p": 27, "H 1s": 3, "the rest": 18}}, "structure": {"cell": {"a": 3.575, "c": 17.444}, "sites": [["Rh", "3a", 0, 0, 0], ["H", "3a", 0, 0, 0.4769], ["S", "3a", 0, 0, 0.3964], ["S", "3a", 0, 0, 0.597]], "relaxed_in": "r²SCAN+rVV10", "starting_structure": "a calculated one from the Alexandria database"}, "ground_state": {"method": "r²SCAN+rVV10", "program": "our DFT code", "energy_above_hull_meV_per_atom": 56, "magnetic_order": "none"}, "run_times": {"this_property": ["Our DFT code, r²SCAN+rVV10 single point with density of states (4 atoms, 8×8×8 k-mesh, 18×18×18 k-mesh for the density of states): 15 s on 16 vCPUs (Intel Xeon)."]}}